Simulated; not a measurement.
{"formula": "Ba2Bi3", "space_group": "Immm", "property": "electron–phonon coupling and superconductivity", "method": {"name": "Harmonic phonons and their coupling to the electrons by linear response in PBEsol, with spin–orbit coupling, and then the isotropic Eliashberg equations, with an assumed μ* of 0.13, the conventional value (arXiv:cond-mat/9604124), which we take at the phonons' root mean square energy", "program": "dft", "known_error": "In our tests on 11 heavy superconductors it gave 0.4 to 3.4 times the measured transition temperatures, and typically 0.8 times."}, "notes": ["The mesh of phonons stands for a supercell 12 Å wide. The electrons' smearing of 0.4 eV, with which the phonons were calculated, can hide a weak charge-density wave. For the sums over the Fermi surface, the phonons and their coupling were interpolated onto a much denser mesh.", "Our own script gets the gap at 0 K, which is Δ and not 2Δ, from the isotropic transition by Mitrović's fit, the coherence length from that gap, and the penetration depth from λ and the plasma energy, as means over directions for a crystal without defects.", "It's in PBEsol since the DFT code's linear response in r²SCAN doesn't take spin–orbit coupling."], "caution": "Some of these results are doubtful; see the notes after them.", "values": {"electron_phonon_coupling_lambda": 0.66, "lambda_by_the_element_that_moves": {"Ba": 0.19, "Bi": 0.47}, "three_lowest_branches_share_of_lambda_percent": 37, "most_strongly_coupled_share_of_the_zone_that_gives_half_of_lambda_percent": 43, "superconducting_temperature_K": 1.3, "superconducting_temperature_at_other_mu_star_K": {"0.10": 1.9, "0.16": 0.9}, "superconducting_temperature_anisotropic_K": 1.5, "superconducting_temperature_by_mcmillans_formula_K": 1.5, "superconducting_temperature_by_allen_and_dynes_formula_K": 1.5, "superconducting_gap_meV": 0.21, "gap_spread_percent": 59, "london_penetration_depth_nm": 78, "coherence_length_nm": 360, "sommerfeld_coefficient_with_phonon_enhancement_mJ_per_K2_per_mol_of_formula_units": 8.7, "states_of_both_spins_at_fermi_level_per_eV_per_atom": 0.44, "plasma_energy_eV": 3.3, "root_mean_square_fermi_speed_1e6_m_per_s": 0.59, "coupling_weighted_logarithmic_mean_phonon_energy_meV": 5.7, "coupling_weighted_root_mean_square_phonon_energy_meV": 7.0, "lambda_times_mean_square_phonon_energy_meV2": 33, "phonon_energy_below_which_half_of_lambda_lies_meV": 6.7, "highest_phonon_energy_meV": 13}, "structure": {"cell": {"a": 4.79, "b": 7.908, "c": 10.165}, "sites": [["Ba", "4i", 0, 0, 0.2766], ["Bi", "2b", 0, 0.5, 0.5], ["Bi", "4g", 0, 0.2955, 0]], "relaxed_in": "r²SCAN+rVV10", "starting_structure": "a measured one from the Crystallography Open Database"}, "measured": ["The measured superconducting critical temperature is 4.4 K (quoted by Philip et al., Physical Review B, 2023)."], "ground_state": {"method": "r²SCAN+rVV10", "program": "dft", "energy_above_hull_meV_per_atom": 0, "magnetic_order": "none"}, "notes_on_the_results": {"notes": ["A separate calculation in r²SCAN, without spin–orbit coupling, found an imaginary harmonic phonon, of 2.7i meV. So the crystal may distort, or its softest phonons may depend much on the method or the meshes, and these values may be well off.", "The values aren't for the structure given, but for the one to which it relaxes again in PBEsol without dispersion forces or spin–orbit coupling, where its volume is 2.5% smaller.", "The anisotropic transition temperature is from equations that let the gap vary over the Fermi surface, and follow the density of states away from the Fermi level. At a quarter of that temperature, the middle 90% of the states at the Fermi level have gaps of 0.15 to 0.28 meV, a spread of 59% of their mean.", "With an eighth of the points on the mesh for the Fermi surface, λ comes out 7% lower, and the transition 0.3 K lower. That is usually mostly the coarser mesh's own error, and no error bar. The full mesh's density of states is within 3% of the converged one. The phonons' own mesh wasn't refined. At q = (0, 0.5, 0.5) and q = (0.5, 0.5, 0) in the reciprocal axes of the cell that is given, where a distortion would double the primitive cell, the phonons are merely interpolated, so an instability there could be missed.", "The remaining notes are on the crystal's structure and ground state.", "Learned potentials relaxed some other structures of this formula and put them higher, and DFT didn't calculate them, so one may still be lower."]}, "run_times": {"this_property": ["PBEsol single point (5 atoms, 45 k-points): 4 s on 4 vCPUs (AMD EPYC).", "PBEsol relaxation (5 atoms, 192 k-points, 6 steps): 17 s on 4 vCPUs (AMD EPYC).", "PBEsol relaxation (5 atoms, 540 k-points, 4 steps): 10 s on 16 vCPUs (AMD EPYC).", "PBEsol+SOC DFPT electron–phonon coupling with its ground state, Boltzmann resistivity and Eliashberg equations (5 atoms, 432 k-points, 16-point q-mesh, 8,192-point fine k- and q-mesh): 2.3 h on 60 vCPUs (AMD EPYC).", "Together these used 138 vCPU-hours."]}}